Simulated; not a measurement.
{"formula": "La3Rh4Ga4", "space_group": "C2/m", "property": "Bader charges", "method": {"name": "r²SCAN, with Bader's analysis of the density", "program": "our DFT code", "known_error": "In our tests on over 100 crystals, our DFT code's and VASP's mean charges of an element differed by 0.01 e in the median, and by about 0.3 e at most, in perchlorates, where our DFT code's match a calculation with all the electrons."}, "notes": ["Sites are numbered by element in the order of the structure's list, and are given only where an element's atoms differ by 0.05 e or more.", "A Bader charge is not an oxidation state: in a salt it's usually smaller, and in an alloy it also counts how the atoms share the space.", "Our own script averages the atoms' charges, and gives any maximum of the density on a bond between two like atoms of a non-metal or metalloid to those atoms.", "Electrons between the atoms, as in an electride, count as an atom's unless the density has a maximum there."], "values": {"mean_charges_e": {"La": 1.52, "Rh": -1.17, "Ga": 0.03}, "charges_of_unlike_sites_e": {"La1": 1.46, "La2": 1.55, "Ga1": 0.25, "Ga2": -0.18}, "mean_basin_volumes_Å3": {"La": 22.2, "Rh": 23.6, "Ga": 17.3}}, "structure": {"cell": {"a": 25.118, "b": 4.226, "c": 4.357, "beta": 95.04}, "sites": [["La", "2a", 0, 0, 0], ["La", "4i", 0.1452, 0, 0.6852], ["Rh", "4i", 0.3017, 0, 0.767], ["Rh", "4i", 0.4493, 0, 0.3675], ["Ga", "4i", 0.2505, 0, 0.2417], ["Ga", "4i", 0.401, 0, 0.8441]], "relaxed_in": "r²SCAN", "starting_structure": "a calculated one from the Alexandria database"}, "ground_state": {"method": "r²SCAN", "program": "our DFT code", "energy_above_hull_meV_per_atom": 87, "magnetic_order": "none"}, "notes_on_the_results": {"notes": ["The remaining notes are on the crystal's structure and ground state.", "The crystal's relaxation began in space group P-1 with 11 atoms in the primitive cell, and ended within 0.03 Å of the higher symmetry of space group C2/m."]}, "run_times": {"this_property": ["Our DFT code, r²SCAN single point with Bader charges (11 atoms, 432 k-points): 26 s on 16 vCPUs (AMD EPYC)."]}}